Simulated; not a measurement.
{"material": "amorphous Sb₁₁Se₈₂S₇", "nominal_atomic_percent": {"S": 7.0, "Sb": 11.0, "Se": 82.0}, "how_its_cells_were_made": "A learned potential (a NEP) cooled 6 melts of about 100 atoms (starting temperature 1200 K) at 0.7 K/ps, under 0.3 GPa, and another, PET-MAD, annealed them. VASP, in r²SCAN+rVV10 without spin, then relaxed each glass's atoms and volume at 0 K. The melts were cooled under a load, which was chosen to bring six trial glasses near their measured densities. So fast a quench leaves more disorder than a real glass has, and the composition may really crystallise or unmix.", "cell": "Number 3 of 6. One cell's values scatter about the glass's.", "atoms_in_the_cell": {"S": 7, "Sb": 12, "Se": 84}, "structure": {"method": "A learned potential's quench, last relaxed in r²SCAN+rVV10 by our DFT code.", "cubic_cell_side_angstrom": 14.623, "positions_angstrom": {"S": [[6.22, 13.87, 9.59], [12.49, 10.59, 1.95], [13.18, 2.71, 11.29], [1.48, 3.68, 5.75], [8.66, 6.33, 12.08], [1.68, 3.21, 9.33], [2.36, 4.17, 3.95]], "Sb": [[10.63, 4.73, 12.04], [9.81, 1.13, 2.99], [8.75, 12.83, 10.62], [14.46, 4.88, 12.0], [11.62, 12.52, 13.41], [10.14, 9.64, 2.0], [9.16, 9.57, 12.99], [13.41, 9.13, 0.21], [3.02, 5.79, 13.98], [12.8, 12.9, 7.63], [3.75, 3.11, 10.72], [6.27, 8.72, 10.26]], "Se": [[1.59, 2.95, 2.29], [9.04, 12.01, 13.84], [1.02, 5.25, 9.67], [3.28, 0.55, 11.2], [1.84, 0.58, 4.6], [4.83, 6.29, 12.1], [12.39, 7.6, 5.09], [13.06, 2.46, 9.13], [4.06, 13.88, 7.55], [11.94, 7.36, 1.66], [13.84, 12.14, 5.34], [12.47, 8.62, 7.25], [12.24, 2.04, 3.28], [10.63, 11.54, 7.37], [10.45, 1.61, 6.36], [8.98, 1.37, 12.08], [6.75, 5.55, 8.57], [5.86, 3.05, 1.02], [12.43, 6.5, 11.55], [8.18, 12.45, 4.58], [9.16, 4.2, 3.89], [7.91, 6.51, 6.65], [5.75, 11.77, 12.87], [14.01, 11.12, 9.15], [3.76, 11.04, 1.07], [3.3, 7.42, 3.45], [2.1, 10.76, 2.73], [8.79, 12.38, 2.25], [10.86, 7.5, 8.53], [6.84, 2.18, 7.68], [8.78, 8.38, 7.75], [3.82, 11.79, 11.49], [3.82, 7.72, 10.52], [11.42, 13.29, 10.97], [2.37, 10.13, 12.25], [8.93, 13.04, 8.03], [12.58, 1.04, 5.38], [4.63, 2.73, 7.37], [14.0, 4.3, 5.61], [2.15, 13.45, 6.19], [4.77, 1.81, 2.69], [6.16, 10.22, 6.83], [6.25, 1.11, 4.36], [5.8, 5.78, 3.4], [14.47, 6.56, 4.96], [10.27, 3.92, 5.97], [6.15, 9.45, 12.91], [3.24, 7.98, 5.71], [4.59, 5.17, 8.02], [0.01, 13.37, 1.96], [2.35, 14.51, 9.18], [1.4, 8.53, 2.55], [1.06, 11.37, 13.83], [14.62, 12.95, 12.39], [13.5, 3.94, 14.45], [9.09, 10.19, 10.48], [8.6, 6.07, 1.1], [9.89, 4.08, 9.6], [9.73, 9.35, 4.41], [7.69, 5.24, 13.73], [10.89, 5.37, 0.87], [5.29, 10.78, 8.99], [6.88, 4.24, 4.74], [0.33, 10.14, 5.9], [6.04, 13.37, 4.43], [7.31, 7.83, 3.81], [1.36, 10.77, 7.92], [6.73, 1.33, 9.9], [0.18, 4.78, 1.49], [10.87, 13.53, 2.21], [12.04, 9.93, 12.72], [1.04, 7.08, 13.04], [7.25, 0.32, 13.3], [2.26, 3.48, 12.93], [10.74, 1.19, 13.7], [13.88, 0.56, 0.67], [5.82, 10.84, 2.18], [9.68, 2.48, 0.73], [5.54, 1.87, 13.63], [4.1, 10.18, 5.73], [2.18, 14.07, 2.57], [11.92, 4.42, 8.51], [0.66, 0.33, 13.38], [6.83, 8.74, 1.7]]}}, "density": {"method": "The volume that VASP's r²SCAN+rVV10 gave after the learned potential's quench.", "known_error": "It was about 4% under the measured density in 32 chalcogenide glasses and films.", "g_per_cm3": 4.42}, "thermal_conductivity": {"method": "Calculated by the harmonic theory of Allen and Feldman, in r²SCAN+rVV10 without spin, by our plane-wave PAW DFT code. That relaxed the cell's atoms again at its volume, to 0.003 eV/Å, and found its force constants by perturbation theory, at 300 eV and Γ. They were interpolated to 4×4×4 wavevectors. The long-ranged forces of the Born charges are left out in this cell, where the filled and empty levels at that k-point, which may be a defect's, lie within 0.5 eV, and the levels there are smeared by 0.05 eV. A mode's diffusivity sums its couplings to the others by the heat flux, and we gave that sum's delta function a Gaussian's standard deviation of 0.34 meV, which is four spacings of the lower half of the modes. The modes have Bose–Einstein statistics, and the structure is frozen at every temperature. Anharmonicity, the long free paths of sound waves, any electrons' heat and a film's interfaces are left out.", "known_error": "It usually reads low, and it failed its check on changes. For about 35 chalcogenide glasses and films at room temperature, it gave a median of about 0.75 of the measured value, and 0.6 to 1.15 for eight in ten. Most bulk selenides read about 0.7, as did Ge₂Sb₂Te₅, the best-measured film, while one laboratory's films and two Te-rich glasses mostly read high. It followed the changes among bulk Ge–Ga–Se glasses, but among like tellurides it did worse than assuming none. Other temperatures are unchecked, and many such glasses soften or crystallise below 600 K.", "at_300_k_w_per_m_k": 0.136, "along_x_y_and_z_at_300_k_w_per_m_k": [0.137, 0.138, 0.131], "by_temperature_w_per_m_k": {"100 K": 0.126, "150 K": 0.132, "200 K": 0.134, "250 K": 0.135, "300 K": 0.136, "400 K": 0.136, "500 K": 0.136, "600 K": 0.137}}, "run_times": ["r²SCAN+rVV10 relaxation, perturbation theory and Allen–Feldman sums in our DFT code (103 atoms): 1,170 s on 16 vCPUs (AMD EPYC)."]}